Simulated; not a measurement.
{"formula": "CsNi(CN)2Cl", "space_group": "I4/mmm", "property": "phonon spectrum", "method": {"name": "harmonic phonons by finite displacements in r²SCAN", "program": "The DFT code for the forces and phonopy 4.13 for the interpolation, with our own scripts for the force constants and sums", "known_error": "In our tests of r²SCAN on magnetic insulators, mostly with a U, the highest optical frequency at Γ, without any longitudinal shift, was typically 1% from the measured one and at worst 35% (17 crystals), and the entropy, which lacks the spins' part, up to 22% too low (4)."}, "notes": ["The force constants are from frozen waves at 6 distinct wavevectors, on a superlattice that is at least 14 Å across.", "Its magnetic state has less symmetry than its space group, as has any distortion that comes with it, which can split modes, and where it makes two kinds of one named point, the softer is listed.", "The LO–TO splitting is from Born charges and ε∞ found by perturbation theory with PBEsol+U, on the crystal as relaxed in PBEsol+U, with a U of 6.2 eV on Ni, so the longitudinal modes and the highest frequency are less sure than the rest.", "The sums over the modes are given whether or not the crystal survives to each temperature, and leave out anharmonicity, thermal expansion and the spins' part.", "An instability between the calculated wavevectors could be missed, as could a weak one to a uniform strain.", "The Debye temperature is that of a Debye spectrum with the same mean frequency, and can lie far from the usual one, which rests on the sound waves.", "The dispersion's lines are in the reciprocal axes of the conventional cell, and run from Γ up to the wave that doubles the primitive cell. A point with * is interpolated, which is least sure for the lowest branches, and can make a real mode imaginary. At ζ = 0 the longitudinal modes have their shift for that direction. The moments make some equivalent directions unlike. Each line is only one of those, and its indices don't say which.", "Wavevectors q are in the reciprocal axes of the conventional cell.", "The remaining notes are on the crystal's structure and ground state.", "r²SCAN can choose the wrong magnetic order, or give one to a crystal that really has none."], "caution": "The crystal's structure or ground state is in some doubt; see the notes after the results.", "structure": {"cell": {"a": 7.095, "c": 11.077}, "sites": [["Cs", "4d", 0, 0.5, 0.25], ["Ni", "2a", 0, 0, 0], ["Ni", "2b", 0, 0, 0.5], ["C", "8h", 0.1825, 0.1825, 0], ["N", "8h", 0.2983, 0.2983, 0], ["Cl", "4e", 0, 0, 0.2771]], "relaxed_in": "r²SCAN", "starting_structure": "a calculated one from the Open Quantum Materials Database"}, "values": {"has_imaginary_modes": false, "highest_frequency_cm-1": 2229, "optical_frequencies_at_gamma_cm-1": [37, 40, 40, 47, 55, 55, 62, 73, 84, 84, 126, 126, 184, 186, 186, 194, 197, 241, 241, 260, 260, 269, 277, 356, 364, 365, 431, 464, 464, 480, 481, 514, 524, 577, 577, 2192, 2192, 2202, 2229], "frequencies_at_zone_boundary_cm-1": {"q = (0, 0, 1)": [30, 30, 33, 43, 43, 50, 54, 54, 60, 63, 76, 96, 96, 126, 126, 180, 180, 191, 198, 198, 241, 241, 260, 260, 277, 278, 356, 364, 364, 431, 464, 464, 480, 480, 514, 525, 577, 577, 2192, 2192, 2202, 2227], "q = (1/2, 1/2, 0)": [34, 40, 45, 45, 50, 53, 66, 70, 71, 79, 86, 94, 131, 133, 139, 180, 187, 188, 190, 198, 199, 209, 218, 255, 273, 275, 365, 365, 394, 436, 478, 478, 479, 479, 516, 516, 572, 573, 2192, 2194, 2211, 2223], "q = (1/2, 0, 1/2)": [36, 36, 36, 42, 49, 54, 62, 67, 94, 100, 100, 117, 123, 150, 154, 160, 174, 177, 192, 203, 207, 220, 226, 228, 268, 279, 367, 380, 381, 430, 456, 477, 481, 501, 505, 523, 568, 580, 2188, 2199, 2206, 2225]}, "dispersion_cm-1": {"(ζ, 0, 0)": {"ζ = 0": [0, 0, 0, 37, 41, 41, 47, 55, 62, 66, 73, 84, 84, 126, 137, 184, 186, 186, 194, 197, 241, 247, 260, 264, 269, 277, 356, 364, 365, 431, 464, 470, 480, 481, 514, 524, 577, 577, 2192, 2197, 2202, 2229], "ζ = 1/2*": [30, 36, 41, 43, 47, 54, 58, 66, 94, 100, 100, 118, 126, 150, 160, 160, 173, 178, 189, 200, 203, 221, 226, 229, 268, 279, 367, 380, 381, 430, 456, 478, 481, 501, 505, 523, 568, 580, 2188, 2199, 2206, 2225], "ζ = 1": [30, 30, 33, 43, 43, 50, 54, 54, 60, 63, 76, 96, 96, 126, 126, 180, 180, 191, 198, 198, 241, 241, 260, 260, 277, 278, 356, 364, 364, 431, 464, 464, 480, 480, 514, 525, 577, 577, 2192, 2192, 2202, 2227]}, "(ζ, ζ, 0)": {"ζ = 0": [0, 0, 0, 37, 41, 41, 47, 55, 62, 66, 73, 84, 84, 126, 137, 184, 186, 186, 194, 197, 241, 247, 260, 264, 269, 277, 356, 364, 365, 431, 464, 470, 480, 481, 514, 524, 577, 577, 2192, 2197, 2202, 2229], "ζ = 1/4*": [24, 31, 38, 44, 47, 50, 54, 61, 66, 85, 97, 102, 128, 129, 145, 179, 181, 188, 192, 194, 213, 217, 235, 249, 267, 276, 365, 374, 380, 432, 465, 470, 479, 502, 506, 521, 575, 575, 2192, 2193, 2208, 2226], "ζ = 1/2": [34, 40, 45, 45, 50, 53, 66, 70, 71, 79, 86, 94, 131, 133, 139, 180, 187, 188, 190, 198, 199, 209, 218, 255, 273, 275, 365, 365, 394, 436, 478, 478, 479, 479, 516, 516, 572, 573, 2192, 2194, 2211, 2223]}, "(0, 0, ζ)": {"ζ = 0": [0, 0, 0, 37, 41, 41, 55, 55, 59, 62, 84, 84, 89, 126, 126, 184, 186, 186, 197, 226, 241, 241, 260, 260, 277, 278, 356, 364, 365, 431, 464, 464, 480, 481, 514, 524, 577, 577, 2192, 2192, 2202, 2229], "ζ = 1/2*": [19, 19, 35, 36, 43, 43, 54, 54, 61, 62, 82, 90, 90, 126, 126, 178, 183, 183, 197, 221, 241, 241, 260, 260, 277, 278, 356, 364, 365, 431, 464, 464, 480, 480, 514, 525, 577, 577, 2192, 2192, 2202, 2228], "ζ = 1": [30, 30, 33, 43, 43, 50, 54, 54, 60, 63, 76, 96, 96, 126, 126, 180, 180, 191, 198, 198, 241, 241, 260, 260, 277, 278, 356, 364, 364, 431, 464, 464, 480, 480, 514, 525, 577, 577, 2192, 2192, 2202, 2227]}}, "density_of_states": {"bin_width_cm-1": 200, "percent_of_modes": [46, 23, 21, 0, 0, 0, 0, 0, 0, 0, 5, 5]}, "mean_frequency_cm-1": 428, "mean_frequency_by_element_cm-1": {"Cs": 46, "Ni": 229, "C": 717, "N": 576, "Cl": 135}, "debye_temperature_of_the_mean_frequency_K": 821, "widest_gap_cm-1": 1608, "branch_groups": [{"branches": 26, "range_cm-1": [0, 280], "kinetic_energy_percent": {"N": 24, "Cs": 23, "Cl": 23, "Ni": 19, "C": 11}}, {"branches": 3, "range_cm-1": [356, 394], "kinetic_energy_percent": {"C": 56, "N": 42}}, {"branches": 1, "range_cm-1": [430, 436], "kinetic_energy_percent": {"C": 76, "N": 24}}, {"branches": 6, "range_cm-1": [456, 525], "kinetic_energy_percent": {"C": 62, "N": 34}}, {"branches": 2, "range_cm-1": [568, 580], "kinetic_energy_percent": {"C": 40, "Ni": 38, "N": 21}}, {"branches": 3, "range_cm-1": [2188, 2211], "kinetic_energy_percent": {"C": 55, "N": 45}}, {"branches": 1, "range_cm-1": [2223, 2229], "kinetic_energy_percent": {"C": 56, "N": 44}}], "zero_point_energy_meV_per_atom": 79.6, "vibrational_free_energy_meV_per_atom": {"50 K": 79, "100 K": 74, "200 K": 57, "298 K": 32, "600 K": -82, "1000 K": -286}, "vibrational_entropy_J_per_K_mol_atoms": {"50 K": 4.9, "100 K": 11.2, "200 K": 21.1, "298 K": 28.4, "600 K": 43.0, "1000 K": 54.6}, "isochoric_heat_capacity_J_per_K_mol_atoms": {"50 K": 6.7, "100 K": 11.5, "200 K": 17.0, "298 K": 19.5, "600 K": 22.0, "1000 K": 23.3}, "isochoric_specific_heat_at_298_K_J_per_g_K": 0.488, "mean_on_site_force_constant_N_per_m": {"Cs": 19, "Ni": 276, "C": 731, "N": 672, "Cl": 44}, "rms_displacement_along_one_axis_at_298_K_Å": {"Cs": 0.182, "Ni": 0.118, "C": 0.126, "N": 0.142, "Cl": 0.151}, "rms_displacement_along_one_axis_at_0_K_Å": {"Cs": 0.055, "Ni": 0.047, "C": 0.066, "N": 0.072, "Cl": 0.066}, "rms_displacement_by_axis_at_298_K_Å": {"Cs": {"c": 0.209, "perpendicular to c": 0.166}, "Ni": {"c": 0.16, "perpendicular to c": 0.089}, "C": {"c": 0.159, "perpendicular to c": 0.106}, "N": {"c": 0.172, "perpendicular to c": 0.124}, "Cl": {"c": 0.139, "perpendicular to c": 0.157}}}, "ground_state": {"method": "r²SCAN", "program": "dft", "energy_above_hull_meV_per_atom": 149, "magnetic_order": "antiferromagnetic"}, "notes_on_the_results": {"notes": ["The optical frequencies at Γ are without the shift of the longitudinal modes, which takes none above the highest.", "The zone's boundary is listed only where a wave doubles the cell. The softest mode there has 86% of its kinetic energy on Cs and 13% on Cl, and moves the atoms mostly perpendicular to c. Cs moves furthest.", "The forces are those of its calculated antiferromagnetic order at 0 K.", "The remaining notes are on the crystal's structure and ground state.", "Without a U, the gap in r²SCAN of a compound with moments on an open d shell can be several times too narrow."]}, "run_times": {"this_property": ["r²SCAN single point, 112 runs (spin-polarised): from 28 s (28 atoms, 64 k-points) to 3.0 min (56 atoms, 32 k-points) on 16 vCPUs, summing to 2.6 h.", "PBEsol+U single point, 3 runs (28 atoms, spin-polarised): from 34 s (25 k-points) to 54 s (81 k-points) on 4 vCPUs, summing to 2.0 min.", "PBEsol+U search for the lowest filling of the orbitals (28 atoms, 4 k-points, spin-polarised, light settings): 39 s on 4 vCPUs (Intel Xeon Platinum 8488C).", "PBEsol+U relaxation (28 atoms, 25 k-points, spin-polarised, 5 steps): 14 s on 16 vCPUs (AMD EPYC).", "PBEsol+U single point with band energies, 3 runs (28 atoms, 81 k-points, spin-polarised): from 61 s (bands at 22 k-points) to 2.1 min (bands at 34 k-points) on 4 vCPUs (Intel Xeon 6975P-C), summing to 4.7 min.", "PBEsol+U DFPT permittivity and Born charges with their ground state (28 atoms, 24 k-points, further k-points of its own for the field's response, spin-polarised): 7.2 min on 4 vCPUs (Intel Xeon Platinum 8375C).", "phonopy, phonon spectrum and thermal properties from given force constants (14 atoms): 17 s on 4 vCPUs (Intel Xeon).", "phonopy, phonon density of states from given force constants (14 atoms): 7 s on 4 vCPUs (Intel Xeon).", "phonopy, phonon dispersion from given force constants (14 atoms): 2 s on 4 vCPUs (AMD EPYC).", "Together these used 43 vCPU-hours."]}}